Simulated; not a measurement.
{"property": "how strain changes a hop's barrier", "host": "quartz-type GeO2", "formula": "GeO2", "defect": "an interstitial Ni", "symbol": "Ni_i", "method": "Plane-wave PAW DFT, in a supercell of 126 sites with one k-point away from Γ, Gaussian smearing of 0.01 eV and no symmetry, at 0 K and without vibrations, dispersion or spin–orbit coupling. The starts are the lowest form and the highest saddle of the lowest path for long-range travel that a search with elastic bands had found in r²SCAN, without strain and with an older build. r²SCAN relaxed the atoms to 0.005 eV/Å without strain, and to 0.01 at each strain of the series. The saddle, to twice those forces, came from a minimum-mode search that tested its curvature and order once but not its ends, and was mostly followed by relaxations across that mode and our own Newton steps along it. HSE06 and PBEsol each moved the atoms again, without strain. Each method has its own lattice and elastic constants, and its cutoff's middle is 570 eV in r²SCAN, 510 eV in HSE06 and 510 eV in PBEsol. Each relaxed cell was searched for lower electronic states, with an open shell's net spin held. A strained one starts from the unstrained structure and magnetic order, so another form may come lower under strain. Dipoles come from the stress less the perfect supercell's, averaged over the defect's own symmetry. Charged formation energies have Kumagai and Oba's correction, with r²SCAN's static permittivity and its slope in the strain. Their dipoles take the band edge's own slope, in place of the program's estimated offset. A barrier is a plain difference of energies.", "known_error": "This kind missed its check against measurements. The main methods missed five measured migration volumes, all small, by 93% of their mean size on average. Only one was in a host with a gap, germanium, where r²SCAN has the right sign but over twice the size. No saddle's anisotropy was checked. A migration volume can depend on the supercell's size, mostly in oxides and Ge. In r²SCAN a larger supercell changed 13 of 77 migration volumes by over 10% and 0.5 Å³, with a median of 19% among those. Ten of them were among the 32 in oxides, and two among the five in Ge.", "definitions": "Strain and stress are positive in tension. The conventional cell's a lies along x and its b in the plane of x and y, and tensors are listed as xx, yy, zz, yz, xz and xy. The elastic dipole is minus the formation energy's slope in the strain, with the atoms' chemical potentials fixed. The relaxation volume is that energy's slope in the pressure, where 1 Å³ is 6.24 meV/GPa. It's the crystal's change of volume at a fixed number of sites. An atom's listed neighbours are only its nearest, and may leave out bonds that are over about a tenth longer. A charged defect's values depend on where its electrons go, and have the Fermi level tied to the valence band's top unless they name the conduction band. Where a strain splits either edge, dipoles and slopes take its mean. The barrier is the saddle's energy over the lowest form's, which needn't lie beside it, and leaves out the defect's formation. The migration dipole is the saddle's less the mean over the lowest form's orientations, and a positive migration volume means that pressure raises the barrier. Under biaxial strain the crystal is a film on the named plane with a free face, and under uniaxial stress a bar along the named direction with free sides, both by linear elasticity. Slopes are for the printed orientation under each equivalent plane or direction. The series takes at each sign the one that lowers the energy most, as if the defect could turn, and does so for the form and the saddle separately, so it gives the easiest copy of this hop, which needn't be enough for long-range travel. The barrier's slopes hold only while a strain splits the lowest form's orientations by less than kT.", "notes": ["Another form lay within 0.15 eV of the lowest, and could fall below it under strain.", "This charge needn't be the stable one at a given Fermi level.", "Without strain, one such path runs only along one line, or any equivalent one, and the search found none as low that spreads further.", "All the methods share a supercell and k-point that needn't have the host's symmetry. Where an unpaired electron has nearly equal orbitals to choose from, that can pick one or turn the dipole.", "At some strains the program doubted the state or energy of the saddle (changed_orbitals)."], "host_crystal": {"space_group": "P3_121", "a_b_c_Å": {"r²SCAN": [4.987, 4.987, 5.675], "HSE06": [5.066, 5.066, 5.698], "PBEsol": [4.989, 4.989, 5.691]}, "volume_per_atom_Å3": {"r²SCAN": 13.58, "HSE06": 14.07, "PBEsol": 13.63}, "bulk_modulus_GPa": {"r²SCAN": 40, "HSE06": 37, "PBEsol": 36}, "elastic_constants_in_r²SCAN_GPa": {"C11": 62, "C12": 24, "C13": 25, "C33": 111, "C44": 34, "C66": 19}, "band_gap_eV": {"r²SCAN": 4.22, "HSE06": 5.51, "PBEsol": 3.38}, "gap_under_pressure_meV_per_GPa": {"r²SCAN": 41.7, "HSE06": 56.0, "PBEsol": 31.1}}, "lowest_form": {"charge": 1, "net_spin_μB": 1, "structure_in_r²SCAN": {"point_group_within_0.04_Å": "2", "in_words": "One Ni lies between the sites, with 4 O at 2.04 to 2.06 Å and 2 Ge at 2.65 Å. The largest moments, in μB, are 0.97 on Ni.", "nearest_atoms_Å": ["Ni 0.00 0.00 0.00", "O -1.16 0.97 -1.37", "O -0.26 1.50 1.37", "O 2.02 -0.14 0.35", "O -0.88 -1.83 -0.35", "Ge -2.00 -1.42 1.00", "Ge 2.23 1.02 -1.00"]}, "Bader_charges_and_volumes_in_r²SCAN": "Ni +0.78 e and 11.5 Å³; the perfect host's Ge +2.56 e and 7.6 Å³; the perfect host's O -1.28 e and 16.6 Å³", "elastic_dipole_eV": {"r²SCAN": [0.6, 0.7, 3.0, 0.2, 0.3, 0.0], "HSE06": [-0.3, -0.6, 1.7, -0.2, -0.5, 0.2], "PBEsol": [0.2, 0.5, 2.4, 0.3, 0.5, -0.3]}, "relaxation_volume_Å3": {"r²SCAN": 4.2, "HSE06": -0.1, "PBEsol": 3.1}, "relaxation_volume_with_the_Fermi_level_at_the_conduction_band_Å3": {"r²SCAN": 10.9, "HSE06": 8.9, "PBEsol": 8.1}}, "saddle": {"charge": 1, "net_spin_μB": 1, "structure_in_r²SCAN": {"point_group_within_0.04_Å": "2", "in_words": "One Ni lies between the sites, with 4 O at 2.04 to 2.08 Å. The host's other largest moves are Ge by 0.31 Å. The largest moments, in μB, are 0.98 on Ni.", "nearest_atoms_Å": ["Ni 0.00 0.00 0.00", "O 0.22 -1.95 -0.59", "O -1.79 -0.78 0.59", "O 1.11 1.18 1.30", "O 0.46 1.56 -1.30", "Ge -1.39 -2.41 0.01"]}, "Bader_charges_and_volumes_in_r²SCAN": "Ni +0.78 e and 13.4 Å³", "elastic_dipole_eV": {"r²SCAN": [1.3, 3.1, 2.3, 0.2, -0.3, 1.6], "HSE06": [1.3, 2.9, 1.9, 0.2, -0.2, 1.5], "PBEsol": [1.0, 2.5, 2.1, 0.3, -0.5, 1.3]}, "relaxation_volume_Å3": {"r²SCAN": 8.8, "HSE06": 8.9, "PBEsol": 7.9}, "relaxation_volume_with_the_Fermi_level_at_the_conduction_band_Å3": {"r²SCAN": 15.5, "HSE06": 17.9, "PBEsol": 12.9}}, "hop": {"largest_moves_between_its_ends": "Ni by (-0.9, 0.5, 2.1) Å", "barrier_eV": {"r²SCAN": 0.35, "HSE06": 0.2, "PBEsol": 0.41}, "migration_dipole_eV": {"r²SCAN": [0.6, 2.4, -0.7, 0.2, -0.3, 1.6], "HSE06": [1.7, 3.4, 0.2, 0.2, -0.2, 1.5], "PBEsol": [0.6, 2.1, -0.3, 0.3, -0.5, 1.3]}, "migration_volume_Å3": {"r²SCAN": 4.6, "HSE06": 9.0, "PBEsol": 4.8}, "slopes_of_the_barrier": {"meV_per_%_of_biaxial_strain": {"(0 0 1)": {"r²SCAN": -34, "HSE06": -50, "PBEsol": -29}}, "meV_per_%_of_strain_under_uniaxial_stress": {"[1 0 0], [0 1 0]": {"r²SCAN": 1, "HSE06": -8, "PBEsol": 0}, "[1 1 0]": {"r²SCAN": -35, "HSE06": -40, "PBEsol": -30}}}, "classical_rates_with_an_assumed_prefactor_of_1e13_per_s": {"at_400_°C": {"log10_of_hops_per_s": {"r²SCAN": 10.4, "HSE06": 11.5, "PBEsol": 9.9}, "factor_at_1_GPa_of_pressure": {"r²SCAN": 0.61, "HSE06": 0.38, "PBEsol": 0.59}, "range_of_the_methods_in_decades": 1.6}}}, "agreement_of_the_methods": "Each of the defect's volumes and slopes has 3 methods. Of the 8 that aren't close to zero, they differ on the sign of 2 (the volume of the lowest form and the uniaxial slope for the barrier on [1 0 0]), and their range is a median 35% of the largest size.", "series_in_r²SCAN": {"hydrostatic_pressure": {"volume_change_%": [-1.5, 0.0, 1.5], "pressure_GPa": [0.62, 0.0, -0.58], "lowest_form": {"mean_distance_from_Ni_to_its_4_nearest_O_Å": [2.045, 2.052, 2.059]}, "saddle": {"mean_distance_from_Ni_to_its_4_nearest_O_Å": [2.06, 2.063, 2.066]}, "barrier_eV": [0.363, 0.348, 0.329]}, "biaxial_strain_on_(0 0 1)": {"strain_%": [-2.0, -1.0, 0.0, 1.0, 2.0], "stress_GPa": [-1.6, -0.77, 0.0, 0.72, 1.4], "volume_change_per_unit_strain": 1.54, "lowest_form": {"mean_distance_from_Ni_to_its_4_nearest_O_Å": [2.036, 2.044, 2.052, 2.06, 2.068]}, "saddle": {"mean_distance_from_Ni_to_its_4_nearest_O_Å": [2.054, 2.059, 2.063, 2.067, 2.07]}, "barrier_eV": [0.403, 0.379, 0.348, 0.311, 0.267]}, "uniaxial_stress_along_[1 0 0]_unless_another_is_named": {"strain_%": [-1.0, 0.0, 1.0], "stress_GPa": [-0.51, 0.0, 0.51], "volume_change_per_unit_strain": 0.52, "lowest_form": {"direction": ["[1 0 0]", null, "[0 1 0]"], "mean_distance_from_Ni_to_its_4_nearest_O_Å": [2.048, 2.052, 2.052]}, "saddle": {"direction": ["[1 0 0]", null, "[1 1 0]"], "mean_distance_from_Ni_to_its_4_nearest_O_Å": [2.063, 2.063, 2.068]}, "barrier_eV": [0.346, 0.348, 0.314]}}, "run_times": ["r²SCAN relaxation and search for lower states of the perfect supercell, in the DFT code (126 atoms): 163 s on 8 vCPUs (AMD EPYC).", "r²SCAN relaxation and search for lower states, in the DFT code (127 atoms): 420 s on 8 vCPUs (AMD EPYC 9755).", "r²SCAN relaxations and searches for lower states under strain of the perfect supercell, in the DFT code, 5 runs (126 atoms): 282 to 510 s each on 8 vCPUs (AMD EPYC).", "r²SCAN relaxations and searches for lower states under strain, in the DFT code (127 atoms): 2,000 s on 8 vCPUs (AMD EPYC 9755).", "r²SCAN saddle search and search for lower states, in the DFT code (127 atoms): 3,270 s on 8 vCPUs (AMD EPYC 9755).", "r²SCAN saddle searches and searches for lower states under strain, in the DFT code (127 atoms): 5,643 s on 8 vCPUs (AMD EPYC 9755).", "HSE06 relaxation and search for lower states of the perfect supercell, in the DFT code (126 atoms): 28 s on one H200.", "HSE06 relaxation and search for lower states, in the DFT code (127 atoms): 29 s on one H100.", "HSE06 saddle search and search for lower states, in the DFT code (127 atoms): 244 s on one H100.", "PBEsol relaxation and search for lower states of the perfect supercell, in the DFT code (126 atoms): 83 s on 8 vCPUs (AMD EPYC).", "PBEsol relaxation and search for lower states, in the DFT code (127 atoms): 183 s on 8 vCPUs (AMD EPYC 9755).", "PBEsol saddle search and search for lower states, in the DFT code (127 atoms): 184 s on 8 vCPUs (AMD EPYC 9755)."]}